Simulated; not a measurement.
{"formula": "Li2Ni3RhO8", "space_group": "C2/m", "property": "Bader charges", "method": {"name": "r²SCAN+U (U = 2.4 eV on Ni), with Bader's analysis of the density", "program": "our DFT code", "known_error": "In our tests on over 100 crystals, our DFT code's and VASP's mean charges of an element differed by 0.01 e in the median, and by about 0.3 e at most, in perchlorates, where our DFT code's match a calculation with all the electrons."}, "notes": ["Sites are numbered by element in the order of the structure's list, and are given only where an element's atoms differ by 0.05 e or more.", "A Bader charge is not an oxidation state: in a salt it's usually smaller, and in an alloy it also counts how the atoms share the space.", "Our own script averages the atoms' charges, and gives any maximum of the density on a bond between two like atoms of a non-metal or metalloid to those atoms.", "The remaining notes are on the crystal's structure and ground state.", "r²SCAN+U can choose the wrong magnetic order, or give one to a crystal that really has none.", "With a U, an order of the d orbitals can distort a crystal far more than it really does."], "caution": "The crystal's structure or ground state is in some doubt; see the notes after the results.", "values": {"mean_charges_e": {"Li": 0.9, "Ni": 1.48, "Rh": 1.61, "O": -0.98}, "charges_of_unlike_sites_e": {"Ni1": 1.36, "Ni2": 1.54, "O1": -0.99, "O2": -0.92, "O3": -1.01}, "mean_basin_volumes_Å3": {"Li": 3.2, "Ni": 7.3, "Rh": 11.1, "O": 12.2}}, "structure": {"cell": {"a": 10.064, "b": 5.642, "c": 5.915, "beta": 125.48}, "sites": [["Li", "4i", 0.3798, 0, 0.6195], ["Ni", "2a", 0, 0, 0], ["Ni", "4e", 0.25, 0.25, 0], ["Rh", "2c", 0, 0, 0.5], ["O", "4i", 0.2391, 0, 0.2021], ["O", "4i", 0.246, 0, 0.785], ["O", "8j", 0.0225, 0.2353, 0.7637]], "relaxed_in": "r²SCAN+U (U = 2.4 eV on Ni)", "starting_structure": "a calculated one, made by putting other elements into a structure from the Materials Project or the Crystallography Open Database and relaxing it with the learned potential PET-OMat"}, "ground_state": {"method": "r²SCAN+U", "program": "our DFT code", "energy_above_hull_meV_per_atom": 16, "magnetic_order": "antiferromagnetic"}, "notes_on_the_results": {"notes": ["The remaining notes are on the crystal's structure and ground state.", "The crystal's relaxation began in space group R-3m with 14 atoms in the primitive cell, and didn't keep that symmetry.", "Against the structure on which the magnetic orders were first compared, the lowest one's relaxation strains the crystal by up to 2.0% and shifts atoms by up to 0.11 Å.", "The crystal has moments on Rh, which has no U, and in our tests on such compounds so narrow a gap in r²SCAN+U was typically a seventh of HSE06's.", "The ground state leaves out spin–orbit coupling, which is strong on Rh, and can change or remove the moments, and with them the order and any gap."]}, "run_times": {"this_property": ["Our DFT code, r²SCAN+U single point with Bader charges (28 atoms, 392 k-points, spin-polarised): 1.9 min on 16 vCPUs (AMD EPYC)."]}}